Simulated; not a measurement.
{"formula": "LiCdPO4", "space_group": "Pna2_1", "property": "orbital make-up of the electronic states", "method": {"name": "r²SCAN, with Löwdin's projections of the states", "program": "our DFT code", "known_error": "In our tests on 61 crystals, our DFT code and VASP agreed within 0.05 eV on a centre and 1 point on a share nine times in ten, but another choice of orbitals often changes a share by 10 to 60% of itself, and typically moves a centre by 0.1 eV, or by 0.3 for an early metal's d and 0.7 for a metal's p."}, "notes": ["Our DFT code projects the states on free atoms' orbitals, made orthogonal by Löwdin's method, and our own script averages over energy, so counts and shares are approximate.", "A shell's centre is the mean energy of the middle 80% of its filled states, over all its element's atoms, and its marks are the means around their 10% and 90% points. Its count includes its share of the bonds, so a formally empty shell has one too.", "What a shell has below the lowest energy that is counted, as in the 2s bands of N, O and F, is left out, so its count can be short.", "In our tests against measurement (in arXiv:1505.05245 and arXiv:2007.11150), r²SCAN put the d states of Zn and Cd 1.6 to 3.2 eV too high.", "Energies are from the valence-band top, and states are counted down to −12 eV, or −17 for Cd 4d. A shell may have gaps between its marks, so its centre is a mean and needn't be a level. Weight in a distant band can pull a mark far out, and the centre too.", "The shares of the highest filled and the lowest empty state are means over any states that are degenerate with them. Those within 0.3 eV can differ, since a flatter band nearby can outweigh that state.", "The remaining notes are on the crystal's structure and ground state.", "The gap in r²SCAN is typically 20 to 30% too narrow, by our tests."], "caution": "Some of these results are doubtful; see the notes after them.", "values": {"filled_shells": {"Cd 4d": {"electrons_per_atom": 9.9, "centre_eV": -5.89, "lower_mark_eV": -6.7, "upper_mark_eV": -3.8}, "P 3p": {"electrons_per_atom": 1.1, "centre_eV": -4.8, "lower_mark_eV": -6.6, "upper_mark_eV": -2.7}, "O 2p": {"electrons_per_atom": 5.1, "centre_eV": -2.64, "lower_mark_eV": -6.2, "upper_mark_eV": -0.4}}, "shares_within_0.3_eV_of_the_valence_band_top_percent": {"O 2p": 91, "Cd 4d": 7, "the rest": 1}, "shares_within_0.3_eV_of_the_conduction_band_bottom_percent": {"O 2p": 6, "the rest": 94}, "shares_of_the_highest_filled_state_percent": {"O 2p": 91, "Cd 4d": 8, "the rest": 1}, "shares_of_the_lowest_empty_state_percent": {"O 2p": 3, "the rest": 97}}, "structure": {"cell": {"a": 10.711, "b": 4.8, "c": 6.305}, "sites": [["Li", "4a", 0.0066, 0.0278, 0], ["Cd", "4a", 0.2166, 0.5489, 0.2638], ["P", "4a", 0.0874, 0.6082, 0.7682], ["O", "4a", 0.0462, 0.2706, 0.2658], ["O", "4a", 0.0917, 0.291, 0.7742], ["O", "4a", 0.1541, 0.7445, 0.9621], ["O", "4a", 0.1542, 0.7349, 0.5707]], "relaxed_in": "r²SCAN", "starting_structure": "a measured one from the Crystallography Open Database"}, "ground_state": {"method": "r²SCAN", "program": "our DFT code", "energy_above_hull_meV_per_atom": 0, "magnetic_order": "none"}, "notes_on_the_results": {"notes": ["The rest of the states lies in shells that aren't named, such as most elements' outer s, or in no orbital, as between the atoms. At the conduction-band bottom it is so large that the named shells are a poor description. Most metals' empty p shells aren't projected on, so their neighbours' counts and shares take in part of that weight."]}, "run_times": {"this_property": ["Our DFT code, r²SCAN single point with density of states (28 atoms, 72 k-points, 648-point k-mesh for the density of states): 77 s on 16 vCPUs (AMD EPYC)."]}}